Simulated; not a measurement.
{"formula": "Ti3FeIr2GaAl2", "space_group": "Amm2", "property": "relaxed structure and formation energy", "method": {"name": "r²SCAN", "program": "dft", "known_error": "On magnetic metals in our tests, it missed measured formation enthalpies by 0.08 eV per atom and volumes by 2% on average. Its competing phases and elements may have used any of our builds. Put on one zero, their energies agreed within 0.13 meV per atom in nine of ten, but about one magnetic run in fifty ended in another state."}, "notes": ["A learned potential took the relaxation's first steps, and DFT finished it. No distortion of lower symmetry was looked for, except any that an order of spins or orbitals brings, so the crystal may be unstable against one.", "The values with spin–orbit coupling rest on a further run, with no atom moved and the spins started along c. All the others leave it out.", "The hull is built from a list of measured and predicted phases of these elements, in the same method. Most of those were relaxed by a learned potential and then loosely by DFT, which in a few left the potential's cell as it was.", "In our tests the cohesive energies of 22 transition metals missed by 0.4 eV per atom on average, and a compound carries its elements' errors in proportion.", "The states at the Fermi level are averaged over about 0.1 eV.", "A label such as Ti1 counts that element's sites, in the structure's order.", "Our list of phases has no other structure of this formula, so none was compared.", "r²SCAN puts the magnetic metals Cr, Fe and Co too low in energy beside many of their compounds, so one that has been made can seem unstable, most of all where that element is among its competing phases. In our tests, the formation energies of CoSb, Co₂P, Zr₂Co, HfCo₂, FeGe, FeSi and Cr₃Si lay about 0.1 to 0.2 eV per atom above measured ones, but those of Pt's alloys with Cr or Fe (CrPt₃, FePt, FePt₃ and Fe₃Pt) lay about as far below.", "r²SCAN can give a metal moments that are too large, or that the real one lacks, and can choose the wrong order."], "caution": "Some of these results are doubtful; see the notes after them.", "structure": {"cell": {"a": 5.923, "b": 12.434, "c": 7.208}, "sites": [["Ti", "4c", 0.2502, 0, 0.4325], ["Ti", "8f", 0.2499, 0.1864, 0.001], ["Fe", "4c", 0.2853, 0, 0.8129], ["Ir", "4d", 0, 0.169, 0.3154], ["Ir", "4e", 0.5, 0.1687, 0.3152], ["Ga", "2a", 0, 0, 0.0857], ["Ga", "2b", 0.5, 0, 0.1035], ["Al", "4d", 0, 0.1353, 0.675], ["Al", "4e", 0.5, 0.1447, 0.6668]], "relaxed_in": "r²SCAN", "before_relaxation": {"source": "a calculated one from the Open Quantum Materials Database", "space_group": "Amm2", "cell": {"a": 2.977, "b": 12.4, "c": 7.184}, "sites": [["Ti", "2a", 0, 0, 0], ["Ti", "4d", 0, 0.1857, 0.4325], ["Fe", "2a", 0, 0, 0.6193], ["Ir", "4e", 0.5, 0.1693, 0.1169], ["Ga", "2b", 0.5, 0, 0.3432], ["Al", "4e", 0.5, 0.1365, 0.7588]]}}, "values": {"formation_energy_eV_per_atom": -0.72, "energy_above_hull_meV_per_atom": 75, "cohesive_energy_eV_per_atom": 5.5, "band_gap_eV": 0.0, "states_at_fermi_level_per_eV_per_atom": 0.3, "unenhanced_sommerfeld_coefficient_mJ_per_K2_per_mol_of_atoms": 0.72, "density_g_per_cm3": 8.85, "volume_Å3_per_atom": 14.75, "magnetic_order": "ferromagnetic", "kind_of_order_is_decided_in_this_method": false, "net_moment_μB_per_formula_unit": 1.86, "formation_energy_with_spin_orbit_eV_per_atom": -0.72, "band_gap_with_spin_orbit_eV": 0.0, "states_at_fermi_level_with_spin_orbit_per_eV_per_atom": 0.3, "dimensions_of_bonding": 3, "is_polar": true, "nearest_neighbours_Å": {"Fe–Al": 2.44, "Fe–Ga": 2.45, "Ir–Al": 2.55, "Ti–Ir": 2.69}, "neighbours": {"Ti1 and Ti2": "4 Ir at 2.69 to 2.72 Å, 1 Fe at 2.69 to 2.75 Å, 2 Ga at 2.80 to 2.91 Å, 4 Al at 2.83 to 2.95 Å and 2 Ti at 2.96 Å", "Fe": "4 Al (2 at 2.44 and 2 at 2.58 Å), 2 Ga at 2.45 and 2.59 Å, 1 Fe at 2.54 Å and 3 Ti (2 at 2.69 and 1 at 2.75 Å)", "Ir1 and Ir2": "2 Al at 2.55 to 2.64 Å, 1 Ga at 2.59 to 2.67 Å, 6 Ti at 2.69 to 2.72 Å and 2 Ir at 2.96 Å", "Ga1 and Ga2": "2 Fe at 2.45 to 2.59 Å, 2 Ir at 2.59 to 2.67 Å, 6 Ti at 2.80 to 2.91 Å and 2 Ga at 2.96 Å", "Al1 and Al2": "2 Fe at 2.44 to 2.58 Å, 2 Ir at 2.55 to 2.64 Å, 6 Ti at 2.83 to 2.95 Å and 2 Al at 2.96 Å"}, "shortest_distances_of_other_pairs_Å": {"Ga–Al": 3.41}, "lowest_mixture_of_other_formulas": [{"formula": "TiFeIrAl", "space_group": "F-43m", "share_of_atoms": 0.444, "formation_energy_eV_per_atom": -0.789, "structure_is_from": "Alexandria"}, {"formula": "Ti13Ir8Al9", "space_group": "R3m", "share_of_atoms": 0.299, "formation_energy_eV_per_atom": -0.921, "structure_is_by_analogy": true}, {"formula": "Ti2Ga3", "space_group": "P4/m", "share_of_atoms": 0.15, "formation_energy_eV_per_atom": -0.507, "structure_is_from": "the Materials Project"}, {"formula": "TiIrGa", "space_group": "P-62m", "share_of_atoms": 0.064, "formation_energy_eV_per_atom": -0.865, "structure_is_from": "Alexandria"}, {"formula": "Ti8Ir7Al15", "space_group": "Imm2", "share_of_atoms": 0.043, "formation_energy_eV_per_atom": -0.896, "structure_is_by_analogy": true}], "energy_above_that_mixture_meV_per_atom": 75}, "notes_on_the_results": {"notes": ["The crystal's relaxation began in space group Amm2 with 9 atoms in the primitive cell, and didn't keep that symmetry.", "The formation energy is relative to ω-Ti (lower in r²SCAN than its usual form), ferromagnetic bcc Fe, fcc Ir, α-Ga and fcc Al.", "The magnetic order is undecided, since an order that lay near or below parallel spins in rougher runs has no final run on this structure."]}, "run_times": {"relaxation_and_ground_state": ["The learned potential PET-OMat, first guess at the structure, which DFT may not use (9 atoms): 9 s on 4 vCPUs (AMD EPYC).", "r²SCAN single point, 8 runs (9 atoms): from 12 s (320 k-points, light settings) to 36 s (384 k-points, spin-polarised, light settings) on 4 vCPUs, summing to 2.8 min.", "r²SCAN single point, 24 runs (spin-polarised): from 10 s (9 atoms, 468 k-points, light settings) to 1.8 min (36 atoms, 160 k-points, light settings) on 16 vCPUs (AMD EPYC), summing to 16 min.", "r²SCAN relaxation, 6 runs: from 12 s (9 atoms, 288 k-points, 6 steps) to 3.4 min (36 atoms, 96 k-points, spin-polarised, 8 steps) on 16 vCPUs (AMD EPYC), summing to 9.4 min.", "r²SCAN single point with band energies (18 atoms, 336 k-points, bands at 138 k-points, spin-polarised): 65 s on 16 vCPUs (AMD EPYC).", "r²SCAN single point with density of states (18 atoms, 80 k-points, 640-point k-mesh for the density of states, spin-polarised): 35 s on 16 vCPUs (AMD EPYC).", "r²SCAN+SOC single point with density of states (18 atoms, 80 k-points, 640-point k-mesh for the density of states): 92 s on 16 vCPUs (AMD EPYC).", "Together these used 7.9 vCPU-hours."]}}